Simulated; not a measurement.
{"formula": "BaSrCdAs2", "space_group": "Cmc2_1", "property": "electric field gradients and quadrupole couplings", "method": {"name": "r²SCAN+rVV10", "program": "dft", "known_error": "In our tests on 74 crystals, 83 quadrupole couplings of various elements lay typically 10% from the measured ones, and within 25% four times in five, though small ones can be far off."}, "notes": ["The gradients are for atoms at rest. Vzz is the tensor's principal value of largest size. A coupling is the size of eQVzz/h, for the isotope's tabulated quadrupole moment Q (Stone, IAEA, INDC(NDS)-0833, 2021). A site's number counts its element's sites in the structure's order."], "caution": "Some of these results are doubtful; see the notes after them.", "structure": {"cell": {"a": 4.53, "b": 17.587, "c": 7.545}, "sites": [["Ba", "4a", 0, 0.2022, 0], ["Sr", "4a", 0, 0.0304, 0.3249], ["Cd", "4a", 0, 0.4063, 0.1664], ["As", "4a", 0, 0.1684, 0.5716], ["As", "4a", 0, 0.441, 0.5331]], "relaxed_in": "r²SCAN+rVV10", "starting_structure": "a calculated one, made by putting other elements into a structure from the Materials Project or the Crystallography Open Database and relaxing it with the learned potential PET-OMat"}, "values": {"sites": {"Ba": {"Vzz_1e21_V_per_m2": 7.51, "asymmetry": 0.44, "isotope": "137Ba", "quadrupole_coupling_size_MHz": 42.9, "highest_NQR_line_MHz": 22.1}, "Sr": {"Vzz_1e21_V_per_m2": 2.96, "asymmetry": 0.21, "isotope": "87Sr", "quadrupole_coupling_size_MHz": 21.8, "highest_NQR_line_MHz": 3.62}, "Cd": {"Vzz_1e21_V_per_m2": 4.82, "asymmetry": 0.99}, "As1": {"Vzz_1e21_V_per_m2": -12.2, "asymmetry": 0.46, "Vzz_axis": "at 84° to its shortest bond (to Cd)", "isotope": "75As", "quadrupole_coupling_size_MHz": 91.9, "highest_NQR_line_MHz": 47.6}, "As2": {"Vzz_1e21_V_per_m2": 12.8, "asymmetry": 0.87, "Vzz_axis": "at 33° to its shortest bond (to Cd)", "isotope": "75As", "quadrupole_coupling_size_MHz": 96.2, "highest_NQR_line_MHz": 53.8}}}, "ground_state": {"method": "r²SCAN+rVV10", "program": "dft", "energy_above_hull_meV_per_atom": 0, "magnetic_order": "none"}, "notes_on_the_results": {"notes": ["By Löwdin's projections, As1's p orbital along the axis of Vzz holds 1.47 electrons, and the two across it 1.37 each on average; As2's p orbital along the axis of Vzz holds 1.33 electrons, and the two across it 1.42 each on average. These counts move charge from anions to cations, so they compare only between sites with like neighbours, and to about 0.03 electron. In our tests an imbalance of under 0.2 electron followed the gradient poorly.", "Where the asymmetry is near 1, Vzz's sign and axis say little.", "The remaining notes are on the crystal's structure and ground state.", "At its size, the gap in r²SCAN+rVV10 is typically 20 to 40% too narrow, by our tests, and can be under half the real one."]}, "run_times": {"this_property": ["r²SCAN+rVV10 single point with electric field gradients (10 atoms, 160 k-points): 31 s on 4 vCPUs (AMD EPYC).", "r²SCAN+rVV10 single point (10 atoms, 160 k-points): 75 s on 4 vCPUs (Intel Xeon).", "Together these used 7.1 vCPU-minutes."]}}